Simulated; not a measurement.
{"formula": "MnSe", "space_group": "P6_3mc", "property": "electronic permittivity and Born charges", "method": {"name": "HSE06 perturbation theory, with the ions held, on the structure from r²SCAN, in its magnetic order and averaged over that order's domains", "program": "dft", "known_error": "In our tests of HSE06 on 15 magnetic insulators, beside four in which it gave no value or didn't finish, the electronic permittivity was typically 6% from the measured one, and no crystal's mean error was much over 10%, except in two compounds of Eu, whose values were 20 and 51% too high."}, "notes": ["The indices and the reflectance, at normal incidence, hold well below the gap and above the vibrations, and the polarisability is by Clausius and Mossotti's relation. A single permittivity is a mean over directions, and the single index and the reflectance follow from the mean electronic permittivity. The principal indices are listed lowest first, and the birefringence is their spread.", "Tensors have x along a and y in the plane of a and b, and a Born tensor is that of the atom at its site's listed position, with a row for each direction of the field.", "The structure's stability wasn't tested in HSE06.", "The remaining notes are on the crystal's structure and ground state.", "r²SCAN can choose the wrong magnetic order, or give one to a crystal that really has none."], "caution": "Some of these results are doubtful; see the notes after them.", "structure": {"cell": {"a": 4.132, "c": 6.769}, "sites": [["Mn", "2b", "1/3", "2/3", 0], ["Se", "2b", "1/3", "2/3", 0.3745]], "relaxed_in": "r²SCAN", "starting_structure": "a measured one from the Crystallography Open Database"}, "values": {"electronic_permittivity": 5.34, "refractive_index": 2.31, "principal_refractive_indices": [2.301, 2.301, 2.329], "birefringence": 0.028, "reflectance_below_the_gap": 0.157, "electronic_polarisability_Å3_per_formula_unit": 7.06, "electronic_permittivity_tensor": [[5.3, 0, 0], [0, 5.3, 0], [0, 0, 5.42]], "born_charges_e": [{"site": "Mn", "mean": 1.92, "tensor": [[1.88, 0, 0], [0, 1.88, 0], [0, 0, 1.98]]}, {"site": "Se", "mean": -1.92, "tensor": [[-1.88, 0, 0], [0, -1.88, 0], [0, 0, -1.98]]}]}, "measured": ["Measured on MnSe (α, Fm-3m): electronic permittivity 8 (between 0.1 and 1.0 eV, infrared reflectivity dispersion analysis).", "Measured on MnSe (cubic, Fm-3m): refractive index 2.697.", "Measured on MnSe (Fm-3m): refractive index 2.83 (long-wavelength limit, n infinity)."], "ground_state": {"method": "r²SCAN", "program": "dft", "energy_above_hull_meV_per_atom": 0, "magnetic_order": "antiferromagnetic"}, "notes_on_the_results": {"notes": ["The field's k-mesh was a little too coarse. So HSE06's response is corrected by half of the change that PBEsol+U shows from that mesh to a converged one, since HSE06's electronic permittivity changed by about that share in our tests. Uncorrected, the mean electronic permittivity is 5.25.", "The remaining notes are on the crystal's structure and ground state.", "In its magnetic order, a distortion strains the crystal by up to 0.5%, which is averaged out in the structure that is given.", "Without a U, the gap in r²SCAN of a compound with moments on an open d shell can be several times too narrow."]}, "run_times": {"this_property": ["HSE06 single point (8 atoms, 24 k-points, spin-polarised): 1.7 min on 16 vCPUs (AMD EPYC).", "HSE06 DFPT permittivity and Born charges with their ground state (8 atoms, 24 k-points, spin-polarised): 10 min on 16 vCPUs (AMD EPYC).", "PBEsol+U single point, 2 runs (8 atoms, spin-polarised): 6 s (54 k-points) and 17 s (180 k-points) on 4 vCPUs (AMD EPYC).", "PBEsol+U single point with band energies, 2 runs (8 atoms, 180 k-points, spin-polarised): 18 s (bands at 15 k-points) and 36 s (bands at 79 k-points) on 4 vCPUs (AMD EPYC).", "PBEsol+U DFPT permittivity and Born charges with their ground state (8 atoms, 24 k-points, spin-polarised): 65 s on 4 vCPUs (AMD EPYC).", "PBEsol+U DFPT permittivity and Born charges with their ground state (8 atoms, 72 k-points, 768-point k-mesh for the field's response in a reduced basis, spin-polarised): 90 s on 16 vCPUs (AMD EPYC).", "Together these used 3.8 vCPU-hours."]}}